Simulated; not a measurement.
{"formula": "Cr9FeB6", "space_group": "I4/m", "property": "plasma frequency and Fermi velocity", "method": {"name": "r²SCAN", "program": "The DFT code and BoltzTraP2 26.3.1", "known_error": "In our tests on 28 metals, its plasma frequencies missed the measured ones by 13% in the median and were mostly too high, most of all in the magnets Fe and FeSn, at 1.7 and 2.6 times the measured."}, "notes": ["BoltzTraP2 interpolated the bands from 730 irreducible k-points. The sums over the Fermi surface are at 300 K, without spin–orbit coupling. The plasma frequency is Drude's, unscreened. All electrons are taken to have one mean free path λ, which isn't calculated. Correlations that make electrons heavier are left out.", "These are the figures of the magnetic order that is given, and can change much with that order.", "The remaining notes are on the crystal's structure and ground state.", "r²SCAN puts the magnetic metals Cr, Fe and Co too low in energy beside many of their compounds, so one that has been made can seem unstable, most of all where that element is among its competing phases.", "r²SCAN can give a metal moments that are too large, or that the real one lacks, and can choose the wrong order."], "structure": {"cell": {"a": 5.4, "c": 9.994}, "sites": [["Cr", "2a", 0, 0, 0], ["Cr", "16i", 0.1719, 0.3262, 0.1464], ["Fe", "2b", 0, 0, 0.5], ["B", "4e", 0, 0, 0.248], ["B", "8h", 0.1199, 0.6154, 0]], "relaxed_in": "r²SCAN", "starting_structure": "a calculated one from the Materials Project"}, "values": {"plasma_frequency_eV": 2.12, "rms_fermi_velocity_1e5_m_per_s": 1.69, "resistivity_times_mean_free_path_1e-16_ohm_m2": 19.9, "lowest_plasma_frequency_eV": 1.82, "highest_plasma_frequency_eV": 2.26, "resistivity_times_mean_free_path_along_best_axis_1e-16_ohm_m2": 17.9, "resistivity_times_mean_free_path_along_worst_axis_1e-16_ohm_m2": 25.8}, "ground_state": {"method": "r²SCAN", "program": "dft", "energy_above_hull_meV_per_atom": 42, "magnetic_order": "antiferromagnetic"}, "notes_on_the_results": {"notes": ["The plasma frequency is 2.26 eV in the ab plane and 1.82 along c, with a root mean square of 2.12. On their own k-mesh, these sums have 0.55 states per eV and atom at the Fermi level.", "The resistivity times λ is 17.9 × 10⁻¹⁶ Ω m² in the ab plane and 25.8 along c, with a harmonic mean of 19.9."]}, "run_times": {"this_property": ["r²SCAN single point with band energies, 12 runs (32 atoms, 300 k-points, spin-polarised): from 44 s (bands at 51 k-points) to 1.8 min (bands at 244 k-points) on 16 vCPUs (AMD EPYC), summing to 16 min.", "BoltzTraP2, band interpolation and Boltzmann transport, 4 runs (32 atoms, 34 bands): from 4 s (51 irreducible k-points) to 10 s (730 irreducible k-points) on 4 vCPUs (AMD EPYC), summing to 24 s.", "Together these used 4.2 vCPU-hours."]}}